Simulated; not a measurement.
{"formula": "LiCeGe2", "space_group": "Pnma", "property": "orbital make-up of the electronic states", "method": {"name": "r²SCAN, with Löwdin's projections of the states", "program": "our DFT code", "known_error": "In our tests on 61 crystals, our DFT code and VASP agreed within 0.05 eV on a centre and 1 point on a share nine times in ten, but another choice of orbitals often changes a share by 10 to 60% of itself, and typically moves a centre by 0.1 eV, or by 0.3 for an early metal's d and 0.7 for a metal's p."}, "notes": ["Our DFT code projects the states on free atoms' orbitals, made orthogonal by Löwdin's method, and our own script averages over energy, so counts and shares are approximate.", "A shell's centre is the mean energy of the middle 80% of its filled states, over all its element's atoms, and its marks are the means around their 10% and 90% points. Its count includes its share of the bonds, so a formally empty shell has one too.", "Energies are from the Fermi level, and states are counted down to −12 eV, or −17 for Ce 5d, Ge 4s and Ge 4p. A shell may have gaps between its marks, so its centre is a mean and needn't be a level. Weight in a distant band can pull a mark far out, and the centre too.", "Densities of states are of both spins, and are converged to about 5%, except beside narrow peaks and in dips. Those at the Fermi level are averaged over about 0.1 eV, so beside a steep edge they take in its tail.", "The rest of the states lies in shells that aren't named, such as most elements' outer s, or in no orbital, as between the atoms. Most metals' empty p shells aren't projected on, so their neighbours' counts and shares take in part of that weight.", "The d shell of Ce is wide enough to take in part of the neighbours' states, so its weight in the filled states and at the Fermi level can be too high.", "These states are calculated without spin–orbit coupling, which would split Ce 4f.", "The remaining notes are on the crystal's structure and ground state.", "r²SCAN leaves the 4f electron of trivalent Ce at the Fermi level, which can make an insulator a metal. A partly filled 4f shell has several states in r²SCAN, and a calculation can end in one that is up to 0.1 eV per atom above the lowest.", "r²SCAN can give a metal moments that are too large, or that the real one lacks, and can choose the wrong order."], "caution": "The crystal's structure or ground state is in some doubt; see the notes after the results.", "values": {"filled_shells": {"Ce 5d": {"electrons_per_atom": 2.2, "centre_eV": -2.51, "lower_mark_eV": -7.9, "upper_mark_eV": -0.5}, "Ce 4f": {"electrons_per_atom": 1.2, "centre_eV": -0.46, "lower_mark_eV": -1.6, "upper_mark_eV": -0.3}, "Ge 4s": {"electrons_per_atom": 1.4, "centre_eV": -8.72, "lower_mark_eV": -10.9, "upper_mark_eV": -5.2}, "Ge 4p": {"electrons_per_atom": 3.0, "centre_eV": -2.77, "lower_mark_eV": -6.4, "upper_mark_eV": -1.2}}, "states_at_the_fermi_level_per_eV_per_atom": 0.27, "mean_states_per_eV_per_atom_in_ranges_from_the_fermi_level": {"−1.5 to 0 eV": 0.48, "−0.3 to 0 eV": 0.35, "0 to 0.3 eV": 0.39, "0 to 1.5 eV": 1.69}, "shares_at_the_fermi_level_percent": {"Ce 5d": 37, "Ce 4f": 29, "Ge 4p": 27, "Ge 4s": 3, "the rest": 4}, "states_at_the_fermi_level_per_eV_per_atom_of_its_element": {"Ce 5d": 0.39, "Ce 4f": 0.31, "Ge 4s": 0.014, "Ge 4p": 0.14}}, "structure": {"cell": {"a": 7.874, "b": 3.974, "c": 10.73}, "sites": [["Li", "4c", 0.0087, 0.25, 0.1082], ["Ce", "4c", 0.3646, 0.25, 0.8671], ["Ge", "4c", 0.2757, 0.25, 0.5687], ["Ge", "4c", 0.3403, 0.25, 0.1858]], "relaxed_in": "r²SCAN", "starting_structure": "a measured one from the Crystallography Open Database"}, "ground_state": {"method": "r²SCAN", "program": "our DFT code", "energy_above_hull_meV_per_atom": 0, "magnetic_order": "ferromagnetic", "kind_of_order_is_decided_in_this_method": false}, "notes_on_the_results": {"notes": ["Within 1.5 eV of the Fermi level the density of states, per eV and atom and averaged over about 0.1 eV, is highest (4.74) at +1.45 eV. Within 1.5 eV of the Fermi level it is lowest (0.16) at −0.65 eV.", "The remaining notes are on the crystal's structure and ground state.", "The magnetic order is undecided, since the lowest states are too close to rank with confidence."]}, "run_times": {"this_property": ["Our DFT code, r²SCAN single point with density of states (16 atoms, 180 k-points, 918-point k-mesh for the density of states, spin-polarised): 2.4 min on 16 vCPUs (AMD EPYC)."]}}